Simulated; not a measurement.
{"step": "NH2N* → NHN* + H*", "face": "HfN(100)", "about": "Part of a network of reactions for the thermal atomic layer deposition of HfN on itself. The slab was cut from the crystal at rev-vdW-DF2's lattice (a = 4.529 Å), and is 6.9 Å thick, with its lowest 50% of atoms held and Hf and N outermost. In rev-vdW-DF2 it had the lowest surface energy of 6 endings with the film's own formula, of 6 low-index faces that aren't polar, each in its smallest cell. In rev-vdW-DF2's tests of this slab with Cl, CO and an adatom, a finer k-mesh than the energies' moved an energy of adsorption by up to 0.02 eV (1.1%), a wider cell (where the site was the same) by 0.01 eV (0.6%), and more held layers by 0.07 eV (3.0%), where the percentages are of those energies' mean size. Its low work function can bring the program's warning of density in the vacuum, but 7.5 Å more vacuum moved the energies of NH₃, NH₂ and Br by at most 0.001 eV (0.1% of their binding). Vibrations are taken on a rigid slab, so by the reduced mass the stretch of a bond to one of its N, other than H's, can be a quarter or more too low.", "method": "Plane-wave PAW DFT in our DFT code. rev-vdW-DF2 made the structures and vibrations, from starts that learned potentials proposed, and r²SCAN+rVV10, optB88-vdW and RPBE are single points on those structures. optB88-vdW is close kin to rev-vdW-DF2, so their agreement shows little, and RPBE has no dispersion, so it binds large fragments too weakly. A star marks what is adsorbed. Each fragment is alone in its cell on a clean face, where a film that grows is crowded and rough. Energies are electronic, with no zero-point energy unless they say so. The slab is Hf40N40, with its lowest 40 atoms held, in a cell of 1.03 nm² by 22.5 Å, with a dipole correction. Its k-mesh is 2×2 shifted for structures and 3×3 for energies, which are extrapolated from a Gaussian smearing of 0.2 eV. Each energy had a search for lower electronic states. rev-vdW-DF2's also tested for a magnet, and the other methods have spin only where it found one. Wavenumbers are with the slab held still, so by the reduced mass the stretch of a bond to one of its atoms is too low, by up to about half where that atom is much the lighter. Reactants and products are each at their lowest found, and apart, from runs that aren't among those timed here. Atoms count as bonded within 1.22 times the sum of their covalent radii plus 0.1 Å, and hollows of different stacking aren't told apart.", "search": "The learned potential PET-MAD began 18 scans and 40 guesses with the bonds half made, and refined the lowest, which it also tried at 24 other places. Another learned potential climbed from 32 copies of the lowest tops. DFT tried 1 of the lowest paths, and a lower one may exist. Moves between sites and conformers are taken to be faster than the step. One calculator jumped between all these structures, which is the likely cause of any warning on its trajectory's energy.", "known_errors": ["Against 15 barriers of small molecules on Ru, Rh, Ir and NiAl, derived from measurements (three are those of functionals that match molecular beams, one of them RPBE), the mean absolute error was 0.41 eV (46% of the mean size) in rev-vdW-DF2, 0.50 (55%) in r²SCAN+rVV10, 0.35 (39%) in optB88-vdW and 0.16 (18%) in RPBE. On average rev-vdW-DF2 put the 7 from the gas 0.56 eV (77%) too low, the 5 splittings on the surface 0.29 eV (31%) too low and the 3 recombinations 0.28 eV (22%) too high. In rev-vdW-DF2, 29 differences between them of over 0.2 eV (0.87 on average) were 58% off, and 86% had the right sign. So rev-vdW-DF2 missed our pass mark (0.2 eV and 25%, with differences under 50% off and 85% right in sign). RPBE met it. Trends between faces are barely tested. No measured case had a halogen, a precursor or a large ligand, or was on Mo or a silicide.", "A random 162 steps were searched again on PET-MAD alone, about three times as hard and from another seed. In rev-vdW-DF2 its top was over 0.1 eV lower (about 14% of a typical barrier) in 24, and that much higher in 11. Only 10 of the lower ones were converged saddles that lead to the products, and those were at most 0.5 eV lower.", "As a test of the program alone, VASP made r²SCAN+rVV10 single points on the same structures for 1099 steps of smaller fragments without spin. Its barriers differed from our DFT code's by a mean 0.004 eV (0.6% of their mean size), and by at most 0.03."], "outcome": "The top is a saddle that was converged on DFT's forces, with a negative curvature along its mode. DFT relaxations from its two sides gave the structures before and after it. Those could stop at 0.05 eV/Å, so either may be a shelf and no true minimum.", "top_above_the_reactants_eV": {"rev-vdW-DF2": 0.73, "r²SCAN+rVV10": 0.82, "optB88-vdW": 0.73, "RPBE": 0.8, "range": "0.09 eV, 12% of their mean size (0.09 eV without RPBE)"}, "reaction_energy_eV": {"rev-vdW-DF2": -0.54, "r²SCAN+rVV10": -0.68, "optB88-vdW": -0.66, "RPBE": -0.67, "range": "0.14 eV, 22% of their mean size (0.14 eV without RPBE)", "signs": "agree"}, "rates": {"about": "By transition-state theory, at kT/h over the highest in free energy of the top and the two sides, with no tunnelling, diffusion or count of equivalent paths. Where two fragments meet, a constant is per site, and is to be multiplied by both coverages. The adsorbate's atoms vibrate harmonically on a rigid slab, with imaginary modes and those under 50 cm⁻¹ raised to that, which understates the entropy of what is loosely bound.", "°C": [200, 300, 400], "forward": {"rev-vdW-DF2_zero_point_change_to_the_top_eV": -0.2, "rev-vdW-DF2_prefactor_over_the_top_at_300_°C_per_s": "9.8e+12", "log10_rate_constant_per_s": {"rev-vdW-DF2": [7.3, 8.3, 9.1], "r²SCAN+rVV10": [6.3, 7.5, 8.4], "optB88-vdW": [7.3, 8.3, 9.1], "RPBE": [6.5, 7.7, 8.6], "range": [1.0, 0.8, 0.7], "range_without_RPBE": [1.0, 0.8, 0.7]}}, "backward": {"rev-vdW-DF2_zero_point_change_to_the_top_eV": -0.02, "rev-vdW-DF2_prefactor_over_the_top_at_300_°C_per_s": "5.8e+12", "log10_rate_constant_per_s": {"rev-vdW-DF2": [-0.5, 1.8, 3.5], "r²SCAN+rVV10": [-3.0, -0.3, 1.7], "optB88-vdW": [-1.9, 0.7, 2.5], "RPBE": [-2.7, 0.0, 1.9], "range": [2.5, 2.1, 1.8], "range_without_RPBE": [2.5, 2.1, 1.8]}}}, "in_rev-vdW-DF2": {"apart": {"NH2N*": "N to 2 Hf; N to 1 Hf", "H*": "H to 1 Hf", "NHN*": "N to 2 Hf; N to 1 Hf"}, "along_the_path": {"before": {"eV_against_the_top_on_the_structures_mesh": -0.72, "parting_N2–H4_Å": 1.04, "bonded": "N to 2 Hf; N to 1 Hf"}, "top": {"eV_against_the_top_on_the_structures_mesh": 0.0, "parting_N2–H4_Å": 1.49, "bonded": "N to 2 Hf; N to 1 Hf; H to 1 Hf"}, "after": {"eV_against_the_top_on_the_structures_mesh": -1.22, "parting_N2–H4_Å": 3.48, "bonded": "N to 2 Hf; N to 1 Hf; H to 1 Hf"}}, "at_the_top": {"bonds_to_the_slab_Å": {"N1–Hf(s)": [2.09, 2.39], "N2–Hf(s)": [2.22], "H4–Hf(s)": [2.21]}, "own_bonds_Å": {"N1–N2": 1.32, "N2–H3": 1.03}, "bader_charge_e": -1.23, "bader_charges_e": {"N1": -0.76, "N2": -0.62, "H3": 0.37, "H4": -0.21}, "work_function_eV": {"clean": 2.87, "with_it": 3.04}, "d_band_centre_of_the_bonded_atoms_when_clean_eV": 1.44, "largest_move_of_a_slab_atom_Å": 0.27, "wavenumbers_cm-1": "1116i 184 213 355 411 423 670 869 1076 1207 1262 3271", "structure_Å": "N1 0.00 0.00 1.74; N2 -1.26 0.14 2.10; H3 -1.45 0.13 3.11; H4 -1.86 1.49 1.88; Hf(s) 1.28 0.24 0.10; Hf(s) -1.56 -0.75 0.09; Hf(s) -2.65 2.27 -0.03"}}, "run_times": ["a search for a fragment's poses with the learned potential PET-MAD (84 atoms): 137 s on 16 vCPUs (AMD EPYC).", "a search for a step's saddles with the learned potential PET-MAD (84 atoms): 537 s on 16 vCPUs (Intel Xeon).", "rev-vdW-DF2 search for a saddle and its ends in our DFT code, with the learned potential PET-MAD choosing the steps (84 atoms): 828 s on 16 vCPUs (Intel Xeon).", "rev-vdW-DF2 relaxation of a slab in our DFT code (80 atoms): 41 s on 16 vCPUs (AMD EPYC).", "rev-vdW-DF2 single point on a slab in our DFT code, with a search for lower electronic states, 3 runs (80 to 84 atoms): 29 to 723 s each on 16 vCPUs (AMD EPYC).", "r²SCAN+rVV10 single point on a slab in our DFT code, with a search for lower electronic states, 2 runs (80 to 84 atoms): 399 to 504 s each on 16 vCPUs (Intel Xeon).", "optB88-vdW single point on a slab in our DFT code, with a search for lower electronic states, 2 runs (80 to 84 atoms): 64 to 164 s each on 16 vCPUs (AMD EPYC, Intel Xeon).", "RPBE single point on a slab in our DFT code, with a search for lower electronic states, 2 runs (80 to 84 atoms): 51 to 111 s each on 16 vCPUs (AMD EPYC, Intel Xeon).", "searches for saddles and their ends with a learned potential, and not DFT (84 atoms): 19 s on one shared H100.", "rev-vdW-DF2 force constants of an adsorbate by finite differences in our DFT code (84 atoms): 633 s on 16 vCPUs (AMD EPYC)."]}